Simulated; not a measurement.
{"formula": "KAs4O6Br", "space_group": "P6/mmm", "property": "lattice thermal conductivity", "of": {"temperature_K": 600}, "method": {"name": "the phonons' Boltzmann equation with three-phonon, four-phonon and isotope scattering, and wave-like tunnelling between branches, on forces from r²SCAN+rVV10", "program": "The DFT code, phono3py 4.13 and FourPhonon 1.3, with our own scripts for the force constants", "known_error": "In our tests near 300 K, some in PBEsol, crystals that were too anharmonic for this method or had imaginary modes came out at 0.3 to 4 times the measured value."}, "notes": ["Wavevectors q are in the reciprocal axes of the conventional cell.", "The remaining notes are on the crystal's structure and ground state.", "The gap in r²SCAN+rVV10 is typically 20 to 30% too narrow, by our tests."], "caution": "Some of these results are doubtful; see the notes after them.", "structure": {"cell": {"a": 5.252, "c": 8.805}, "sites": [["K", "1a", 0, 0, 0], ["As", "4h", "1/3", "2/3", 0.2908], ["O", "6i", 0.5, 0, 0.1799], ["Br", "1b", 0, 0, 0.5]], "relaxed_in": "r²SCAN+rVV10", "starting_structure": "a measured one from the Crystallography Open Database"}, "values": {"conductivity_W_per_m_K": null}, "ground_state": {"method": "r²SCAN+rVV10", "program": "dft", "energy_above_hull_meV_per_atom": 0, "magnetic_order": "none"}, "notes_on_the_results": {"notes": ["The conductivity isn't settled, since at 600 K the calculated widths of its phonons are on average 10.9% of their frequencies, and we trust this perturbation theory only up to 8%. Without four-phonon scattering, whose calculated rates are unsure once they are so high, the mean width would be 5.6%. The fitted force constants give no imaginary phonon.", "Much of the heat would pass by tunnelling between modes, which this method overestimates in a crystal of weakly bound layers, chains or molecules. The solution itself came to 1.79 W/(m K), as a mean over directions. That and the figures below may be far off, and count as no values. In our tests, crystals that were too anharmonic mostly came out at 0.4 to 0.9 times their measured conductivities, but CuI at 4 times. The force constants were fitted to the forces in 62 randomly displaced supercells, with Born charges found by perturbation theory with r²SCAN.", "By direction, the solution came to 2.49 W/(m K) in the plane of a and b, and 0.38 along c. The lowest isn't settled, since much of it is tunnelling between modes, which this method overestimates across weakly bound layers or chains.", "The heat capacity is 2.20 MJ/(m³ K). In displacements as large as classical thermal motion's, the cubic forces are 21% of the harmonic ones. The strongest bonds set that figure, which says little of a loosely held atom. Over all the modes, most of which carry little heat, the phonons' widths are on average 10.9% of their frequencies, and would be 5.6% without four-phonon scattering. Four-phonon collisions make 34% of the scattering of those that carry the heat.", "Half of the heat is carried by phonons below 112 cm⁻¹, and nine tenths below 263, in a spectrum that reaches 807 and whose widest gap runs from 331 to 533. Half is carried by free paths of over 1.8 nm, in modes that hold 6.9% of the heat capacity. Half is carried by phonons that are faster than 3.9 km/s, and half by those that live longer than 0.54 ps. These medians follow whichever modes still carry the heat, so more scattering can raise them.", "By frequency, in steps of 100 cm⁻¹ from zero, the shares of the heat are 48, 29, 15, 1, 0, 2 and 3%, with 2% above 700. By branch, counted from the lowest at each wavevector, the first 6 carry 4, 10, 7, 13, 4 and 1%, and the other 30 together 62%.", "These are the 8 modes with the largest shares of the heat on this mesh of 847 wavevectors, each with its number of equivalent wavevectors, its frequency, speed and lifetime, and their joint share: branch 4 at q = (1/11, 0, 0), ×6, 41 cm⁻¹, 5.5 km/s, 6.0 ps, 3.7%; branch 4 at q = (1/11, 0, 1/7), ×12, 42 cm⁻¹, 5.3 km/s, 3.8 ps, 3.6%; branch 2 at q = (1/11, 1/11, 1/7), ×12, 41 cm⁻¹, 3.1 km/s, 4.5 ps, 1.2%; branch 4 at q = (1/11, 0, 2/7), ×12, 45 cm⁻¹, 4.4 km/s, 2.1 ps, 1.1%; branch 3 at q = (0, 0, 1/7), ×2, 18 cm⁻¹, 3.2 km/s, 17 ps, 1.0%; branch 3 at q = (4/11, 1/11, 3/7), ×24, 61 cm⁻¹, 5.0 km/s, 0.74 ps, 0.9%; branch 7 at q = (3/11, 2/11, 2/7), ×24, 92 cm⁻¹, 5.0 km/s, 0.71 ps, 0.9%; branch 5 at q = (1/11, 0, 3/7), ×12, 51 cm⁻¹, 4.4 km/s, 1.8 ps, 0.8%. The modes nearest Γ also stand for the longer waves that the mesh misses, so their shares, and those of the lowest frequencies, depend on the mesh. The four-phonon rates are sampled at random, so the lifetime and share of a mode that is scattered mostly that way can be far off.", "It would be 51% higher without four-phonon scattering, the same with one isotope of each element, and 2% lower by relaxation times, which treat every collision as resisting the flow. Tunnelling between modes gives 27% of it, or 0.49 W/(m K), which is left out of the shares of the heat above. Our own correction for the longest sound waves, which phono3py's mesh samples poorly, gives 3% of the conductivity. In grains of 100 nm, whose walls scatter every phonon, it is 1.73 W/(m K), or 97% as much. Of the heat in those grains, tunnelling aside, half is carried below 118 cm⁻¹ and nine tenths below 265, and the lowest three branches carry 20%. Tunnelling isn't calculated again for the mean values without four-phonon scattering, with one isotope of each element and in grains, but is held at 0.49 W/(m K).", "By the fitted force constants, the lowest optical mode at Γ is 36 cm⁻¹, moving the atoms mostly perpendicular to c, with 76% of its kinetic energy on As and 24% on O; and the lowest mode of the waves that double the cell, at A, is 23 cm⁻¹, moving the atoms mostly perpendicular to c, with 63% of its kinetic energy on As, 20% on O and 17% on Br. Under 40 cm⁻¹ the fit can be off by tens of cm⁻¹, and can hide a weak instability.", "At 600 K its phonons are strongly damped. Heat then also shifts their frequencies, which is left out, and can change the value by a third or more.", "A separate calculation of its harmonic spectrum, by frozen waves, found no imaginary mode at its own wavevectors."]}, "run_times": {"this_property": ["Drawing of randomly displaced supercells: 1 s on 4 vCPUs (Intel Xeon).", "r²SCAN+rVV10 single point, 60 runs: from 7 s (60 atoms, 4 k-points) to 19 s (60 atoms, 2×2×2 k-mesh) on 16 vCPUs (AMD EPYC), summing to 11 min.", "r²SCAN+rVV10 single point, 6 runs (36 atoms, 6 k-points): 14 to 17 s each on 4 vCPUs (AMD EPYC), summing to 95 s.", "r²SCAN DFPT permittivity and Born charges with their ground state (12 atoms, 75 k-points, further k-points of its own for the field's response): 13 s on 16 vCPUs (AMD EPYC).", "phono3py and FourPhonon, phonon Boltzmann transport with three-phonon scattering and randomly sampled four-phonon processes, after a fit of force constants to given forces (12 atoms, 847 three-phonon q-points): 2.5 min on 16 vCPUs (Intel Xeon).", "Together these used 3.9 vCPU-hours."]}}